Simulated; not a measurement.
{"formula": "C13H16O5", "space_group": "C2", "property": "spin–orbit splittings at the band edges", "method": {"name": "r²SCAN with spin–orbit coupling", "program": "dft", "known_error": "In our tests on 11 semiconductors with no atom heavier than tellurium, r²SCAN's split-off energies were typically 5% under the measured ones (in Carrier and Wei, arXiv:cond-mat/0403409), while its gaps are usually too narrow, and its spin splittings have had only one test against measurement (Sakano et al., arXiv:1205.3005)."}, "notes": ["The bands, and so the gap, were made self-consistent with spin–orbit coupling, with no atom moved.", "Coordinates of k are in the reciprocal axes of the conventional cell.", "The remaining notes are on the crystal's structure and ground state.", "In a crystal of molecules, the gap in r²SCAN+rVV10 was typically 35 to 45% narrower than by G₀W₀ in our tests."], "structure": {"cell": {"a": 11.769, "b": 5.583, "c": 17.602, "beta": 101.11}, "sites": [["C", "4c", 0.0111, 0, 0.3865], ["C", "4c", 0.0285, 0.8021, 0.7242], ["C", "4c", 0.0535, 0.5185, 0.9098], ["C", "4c", 0.0946, 0.6752, 0.6694], ["C", "4c", 0.093, 0.7048, 0.2789], ["C", "4c", 0.1024, 0.3625, 0.8635], ["C", "4c", 0.1153, 0.7174, 0.9429], ["C", "4c", 0.1392, 0.9355, 0.4052], ["C", "4c", 0.1646, 0.7076, 0.3621], ["C", "4c", 0.214, 0.4033, 0.8501], ["C", "4c", 0.2239, 0.1005, 0.1154], ["C", "4c", 0.2269, 0.7569, 0.9306], ["C", "4c", 0.235, 0.736, 0.201], ["H", "4c", 0.0076, 0.1577, 0.5812], ["H", "4c", 0.0334, 0.4867, 0.0803], ["H", "4c", 0.0529, 0.211, 0.8361], ["H", "4c", 0.0708, 0.4872, 0.6604], ["H", "4c", 0.0756, 0.8101, 0.7839], ["H", "4c", 0.0777, 0.8421, 0.9782], ["H", "4c", 0.0873, 0.518, 0.2587], ["H", "4c", 0.1268, 0.8243, 0.5106], ["H", "4c", 0.1374, 0.1312, 0.1261], ["H", "4c", 0.1881, 0.6939, 0.6892], ["H", "4c", 0.1842, 0.0874, 0.3854], ["H", "4c", 0.1966, 0.4781, 0.4467], ["H", "4c", 0.1969, 0.1768, 0.7512], ["H", "4c", 0.201, 0.5746, 0.1684], ["H", "4c", 0.2249, 0.4106, 0.0428], ["H", "4c", 0.2429, 0.2075, 0.6409], ["O", "4c", 0.0207, 0.0422, 0.6935], ["O", "4c", 0.0604, 0.8055, 0.5979], ["O", "4c", 0.1374, 0.4978, 0.3996], ["O", "4c", 0.1439, 0.8521, 0.2288], ["O", "4c", 0.1798, 0.9163, 0.4858]], "relaxed_in": "r²SCAN+rVV10", "starting_structure": "a measured one from the Crystallography Open Database"}, "values": {"r²SCAN_gap_without_the_coupling_eV": 4.06, "r²SCAN_gap_with_the_coupling_eV": 4.06, "valence_top_at": "zone-boundary point k = (1, 0, 0)", "conduction_bottom_at": "zone-boundary point k = (0.5, 0.5, 0)", "valence_spin_splitting_meV": 0, "valence_spin_splitting_coefficient_α_eV_Å": "under 0.05", "conduction_spin_splitting_meV": 0, "conduction_spin_splitting_coefficient_α_eV_Å": "under 0.05"}, "ground_state": {"method": "r²SCAN+rVV10", "program": "dft", "energy_above_hull_meV_per_atom": 227, "magnetic_order": "none"}, "notes_on_the_results": {"notes": ["Without the coupling, neither edge is a threefold level that lies clear of the other bands, so no split-off energy is given.", "Spins at the valence edge: the band's two branches lie within 1 meV of each other. Near the zone-boundary point k = (1, 0, 0) they have no splitting that is linear in k, or one with a coefficient under 0.05 eV Å.", "Spins at the conduction edge: the band's two branches lie within 1 meV of each other. Near the zone-boundary point k = (0.5, 0.5, 0) they have no splitting that is linear in k, or one with a coefficient under 0.05 eV Å.", "The remaining notes are on the crystal's structure and ground state.", "Its volume ends 7% smaller than in the measured structure from which it began. The calculation leaves out thermal and zero-point expansion."]}, "run_times": {"this_property": ["r²SCAN single point, 2 runs (68 atoms): 9 s (15 k-points) and 25 s (80 k-points) on 16 vCPUs (Intel Xeon).", "r²SCAN single point with band energies, 2 runs (68 atoms, 15 k-points): 21 s (bands at 65 k-points) and 38 s (bands at 44 k-points) on 16 vCPUs.", "r²SCAN+SOC single point with band energies (68 atoms, 15 k-points, with a search for the band edges over many further k-points): 2.4 min on 16 vCPUs (Intel Xeon).", "Together these used 62 vCPU-minutes."]}}